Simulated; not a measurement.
{"material": "amorphous SiO₂/largely crystalline HfO₂ with an oxide layer of 75% W and 25% Pb", "family": "dipole layers between amorphous silica and largely crystalline hafnia", "design": {"dopant": "Pb", "codopant": "W", "share": 75}, "added_cations_1e14_per_cm2": {"Pb": 1.81, "W": 5.44}, "method": "Learned potentials made this structure. NEP89 quenched the two films, and PET-MAD relaxed them, and then, with every mass set to 25 u, melted the middle of the stack at 5000 K, held it at 3200 K for 4.5 ps, cooled it to 1400 K in 9 ps and then to 100 K, and relaxed it. r²SCAN at 500 eV (PAW, Γ point, dipole correction) then relaxed it for up to 12 steps, towards 0.12 eV/Å. Atoms tagged 0 stayed where the potentials put them, and those tagged 2 moved as one body. The undoped stacks' and crystalline oxides' values were calculated beforehand in the DFT code, with the same PAW files. A threshold shift is the vacuum step of a blank, which is the same stack with a layer of HfO₂, less this stack's.", "check_against_measurements": "This method missed its check: for six elements, differences between mean shifts were 0.32 V off, where 0.25 was allowed and predicting no change gives 0.44. That supports a large change's direction, and not its size. The other quantities are unchecked. No measured shift was compared for Pb. No measured shift was compared for W.", "limits": "There is no silicon channel, gate metal or fixed charge, and the layer was put at the interface by hand. The potentials have no explicit long-range electrostatics. PET-MAD's energies favour large dipoles more than r²SCAN's do, so it probably exaggerates differences between layers. The slab's free faces can set its gap. The melt's height is fixed by an assumed volume for each oxide, which the added thickness mostly repeats.", "note": "This is one small glass. Its step scatters from glass to glass by 0.6 to 1.2 V, depending on the layer, so only the mean of many is a prediction. A state's shares are as the DFT code divides it among the atoms, and another division would give other shares.", "zero_of_the_shifts": "The blank only adds HfO₂ to HfO₂, which should shift nothing, yet its vacuum step lies 0.26 ± 0.05 V from that of the stack with no layer, for an unknown cause. So the zero of these shifts is unsure by about that much, and those from the blank were mostly more negative than the measured ones.", "threshold_shift_of_all_cells_V": {"mean": -0.523, "standard_error": 0.065, "cells": 128, "mean_from_the_stack_with_no_layer": -0.258}, "r2SCAN": {"vacuum_step_hafnia_less_silica_eV": -0.041, "slab_gap_eV": 2.367, "highest_filled_state_shares": {"O": 0.79, "Si": 0.0, "Hf": 0.05, "Pb": 0.15, "W": 0.01}, "lowest_empty_state_shares": {"O": 0.39, "Si": 0.03, "Hf": 0.0, "Pb": 0.0, "W": 0.58}, "threshold_shift_V": -1.817, "largest_force_left_eV_per_angstrom": 0.112, "dopants": {"Pb": {"effective_coordination_number": 3.54, "oxygen_bond_angstrom": 2.333, "share_of_its_oxygens_on_Si": 0.25, "share_of_its_oxygens_on_Hf": 0.5}, "W": {"effective_coordination_number": 4.13, "oxygen_bond_angstrom": 1.804, "share_of_its_oxygens_on_Si": 0.4, "share_of_its_oxygens_on_Hf": 0.24}}, "Si_O_Si_bridges": 41, "oxygens_on_one_Si": 14, "O_O_bonds": 0}, "structure_from_the_learned_potentials": {"cell_angstrom": [10.5, 10.5, 31.0], "elements": "O O Si O Si O O O O O Si Si O O O O O O O Si O O Si O O O O O Si O O O O Si O Si O Si O O Si O O O Si O O O Si O Si Si Si Si Si O O O O O O O O O Si Si Si Si O Si O Si Hf O O O Hf Hf O O O O O O Hf Hf O O O O O O O O O O O O O O O Hf Hf O O Hf Hf O O Hf Hf O O O Hf O O Hf Hf Hf O Hf O O O O O Hf O O Hf Hf O Hf O O O O Hf Hf O O Hf Hf O Pb O O O W O W O O O O O O O O O O O O Pb W O W O W W O", "tags": "0001001101111000001110110011010100000101011001001011111111001111100000001122122121212221211112212222221121111222212211221121211222112111121211121111111111111111111111111111", "positions_angstrom": [[3.497, 2.172, 6.512], [4.709, 10.22, 8.839], [0.591, 2.062, 8.874], [7.434, 2.602, 9.549], [2.102, 1.363, 6.522], [1.678, 7.81, 5.414], [0.688, 1.987, 10.467], [1.788, 1.056, 12.793], [9.574, 1.588, 8.53], [8.554, 0.66, 10.819], [6.308, 3.675, 9.665], [6.978, 5.69, 14.226], [5.818, 4.275, 11.022], [1.025, 2.388, 5.857], [9.637, 4.157, 6.605], [4.038, 8.484, 6.066], [7.383, 0.137, 8.481], [5.687, 0.768, 6.672], [2.725, 5.386, 10.097], [1.98, 1.914, 11.458], [8.029, 9.51, 12.831], [10.448, 8.305, 9.147], [4.502, 0.947, 9.874], [10.355, 4.198, 12.509], [1.365, 6.654, 7.795], [8.922, 6.267, 8.226], [8.447, 7.385, 10.64], [2.383, 7.911, 10.05], [2.509, 8.99, 6.172], [4.764, 6.761, 10.926], [2.26, 10.498, 5.647], [3.073, 1.185, 10.499], [4.19, 7.248, 8.443], [8.236, 1.189, 9.349], [9.948, 6.637, 5.88], [6.011, 10.142, 7.814], [7.526, 5.428, 6.185], [3.545, 6.781, 9.877], [5.747, 3.474, 6.587], [2.892, 10.353, 15.942], [4.978, 2.168, 7.127], [2.923, 10.155, 19.846], [6.052, 4.431, 14.591], [4.911, 2.234, 8.77], [9.001, 5.64, 6.734], [6.525, 6.274, 12.76], [5.216, 6.1, 6.547], [1.629, 1.094, 8.071], [4.586, 3.796, 14.088], [0.963, 3.523, 8.234], [5.303, 5.62, 11.926], [9.514, 6.98, 9.56], [5.59, 1.273, 12.708], [9.741, 4.33, 14.046], [8.376, 0.505, 12.451], [2.286, 3.46, 11.763], [3.17, 4.134, 14.904], [8.556, 5.438, 13.923], [6.573, 4.87, 8.64], [2.074, 9.091, 7.725], [7.163, 1.485, 12.963], [5.551, 0.973, 11.071], [4.702, 2.576, 12.969], [9.677, 0.221, 16.547], [0.62, 0.849, 13.934], [6.244, 4.941, 7.033], [4.938, 7.596, 7.075], [1.471, 7.997, 8.72], [6.199, 8.6, 7.347], [1.042, 6.544, 6.196], [1.518, 5.007, 5.912], [0.704, 3.779, 6.632], [9.879, 9.174, 21.321], [6.068, 2.237, 20.525], [6.422, 6.53, 23.77], [9.922, 4.007, 23.581], [6.599, 3.899, 21.465], [8.171, 5.414, 24.063], [8.167, 9.293, 25.516], [9.49, 8.083, 19.641], [6.421, 4.005, 23.579], [8.172, 5.253, 21.955], [2.921, 6.529, 23.772], [1.244, 0.96, 17.948], [4.671, 5.415, 24.062], [1.17, 0.167, 24.048], [8.174, 6.854, 25.583], [6.54, 10.336, 19.855], [9.92, 1.286, 23.762], [4.722, 10.219, 21.87], [4.814, 1.191, 18.064], [8.144, 10.498, 21.883], [4.696, 4.814, 21.834], [4.668, 9.294, 25.52], [4.671, 6.854, 25.586], [1.206, 5.135, 21.98], [6.418, 9.258, 23.567], [4.669, 4.04, 25.532], [9.921, 6.532, 23.761], [4.669, 1.599, 25.577], [9.921, 9.26, 23.565], [6.422, 8.004, 25.153], [4.798, 6.186, 19.833], [3.904, 7.488, 21.029], [2.921, 9.255, 23.566], [8.151, 6.63, 20.158], [9.967, 4.16, 21.4], [3.254, 2.141, 20.602], [8.445, 2.795, 21.195], [1.17, 5.415, 24.061], [9.921, 8.002, 25.148], [1.172, 4.041, 25.533], [1.17, 1.598, 25.579], [0.967, 8.689, 17.281], [2.921, 8.004, 25.153], [2.92, 1.281, 23.761], [4.885, 2.449, 15.386], [4.699, 0.811, 20.068], [9.921, 2.748, 25.16], [6.42, 2.747, 25.159], [8.452, 2.112, 18.209], [1.364, 1.071, 20.036], [8.169, 4.04, 25.535], [0.888, 2.903, 20.705], [2.919, 4.005, 23.577], [9.921, 0.347, 20.009], [6.319, 7.617, 20.24], [4.669, 0.165, 24.047], [1.166, 6.853, 25.583], [6.42, 1.282, 23.764], [8.051, 1.262, 19.945], [2.78, 4.009, 21.304], [8.17, 1.598, 25.581], [2.788, 8.978, 21.501], [1.202, 0.044, 21.876], [3.108, 5.071, 19.714], [1.076, 8.024, 21.249], [1.169, 9.293, 25.519], [9.667, 2.275, 16.645], [8.17, 0.168, 24.047], [0.386, 3.774, 17.178], [8.273, 7.944, 21.8], [6.602, 9.117, 21.486], [2.92, 2.747, 25.157], [4.261, 5.013, 12.944], [9.268, 7.781, 12.666], [0.534, 4.953, 14.831], [1.67, 6.241, 12.505], [2.166, 5.93, 16.841], [3.983, 9.486, 14.757], [6.552, 5.118, 19.942], [1.265, 5.032, 11.418], [9.742, 5.339, 19.855], [6.974, 9.105, 17.366], [4.948, 0.027, 13.529], [9.74, 1.06, 13.128], [3.055, 8.414, 13.826], [5.043, 8.476, 15.7], [9.068, 3.192, 14.976], [2.828, 3.21, 17.308], [5.504, 3.993, 17.694], [0.042, 5.842, 10.264], [7.71, 6.618, 18.046], [0.835, 1.808, 15.235], [0.92, 6.846, 19.132], [0.937, 10.24, 16.549], [4.974, 7.0, 17.968], [4.543, 2.696, 17.12], [6.982, 6.818, 15.37], [6.501, 7.497, 17.077], [1.773, 4.436, 16.134], [0.728, 9.873, 14.613]]}, "structure_after_r2SCAN": {"cell_angstrom": [10.5, 10.5, 31.0], "elements": "O O Si O Si O O O O O Si Si O O O O O O O Si O O Si O O O O O Si O O O O Si O Si O Si O O Si O O O Si O O O Si O Si Si Si Si Si O O O O O O O O O Si Si Si Si O Si O Si Hf O O O Hf Hf O O O O O O Hf Hf O O O O O O O O O O O O O O O Hf Hf O O Hf Hf O O Hf Hf O O O Hf O O Hf Hf Hf O Hf O O O O O Hf O O Hf Hf O Hf O O O O Hf Hf O O Hf Hf O Pb O O O W O W O O O O O O O O O O O O Pb W O W O W W O", "tags": "0001001101111000001110110011010100000101011001001011111111001111100000001122122121212221211112212222221121111222212211221121211222112111121211121111111111111111111111111111", "positions_angstrom": [[3.497, 2.172, 6.512], [4.709, 10.22, 8.839], [0.591, 2.062, 8.874], [7.455, 2.608, 9.582], [2.102, 1.363, 6.522], [1.678, 7.81, 5.414], [0.733, 1.999, 10.461], [1.928, 1.077, 12.747], [9.574, 1.588, 8.53], [8.632, 0.621, 10.781], [6.398, 3.737, 9.73], [7.131, 5.718, 14.141], [5.952, 4.378, 11.07], [1.025, 2.388, 5.857], [9.637, 4.157, 6.605], [4.038, 8.484, 6.066], [7.383, 0.137, 8.481], [5.687, 0.768, 6.672], [2.787, 5.383, 10.04], [2.058, 1.922, 11.408], [8.114, 9.525, 12.831], [10.448, 8.305, 9.147], [4.549, 0.959, 9.861], [10.48, 4.085, 12.401], [1.365, 6.654, 7.795], [8.922, 6.267, 8.226], [8.507, 7.34, 10.689], [2.388, 7.91, 10.046], [2.509, 8.99, 6.172], [4.779, 6.814, 10.934], [2.26, 10.498, 5.647], [3.109, 1.146, 10.454], [4.19, 7.248, 8.443], [8.236, 1.189, 9.349], [9.948, 6.637, 5.88], [6.011, 10.142, 7.814], [7.526, 5.428, 6.185], [3.567, 6.798, 9.881], [5.747, 3.474, 6.587], [3.183, 10.217, 15.772], [4.978, 2.168, 7.127], [3.483, 10.11, 19.773], [6.151, 4.523, 14.547], [4.911, 2.234, 8.77], [9.001, 5.64, 6.734], [6.555, 6.414, 12.772], [5.216, 6.1, 6.547], [1.629, 1.094, 8.071], [4.713, 3.801, 14.058], [0.963, 3.523, 8.234], [5.358, 5.709, 11.951], [9.541, 6.959, 9.573], [5.752, 1.297, 12.663], [9.809, 4.239, 13.918], [8.504, 0.499, 12.417], [2.425, 3.462, 11.659], [3.217, 3.971, 14.771], [8.636, 5.333, 13.646], [6.573, 4.87, 8.64], [2.074, 9.091, 7.725], [7.325, 1.54, 12.874], [5.625, 0.991, 11.032], [4.864, 2.591, 12.936], [10.021, 0.192, 16.598], [0.782, 0.846, 13.89], [6.244, 4.941, 7.033], [4.938, 7.596, 7.075], [1.471, 7.997, 8.72], [6.199, 8.6, 7.347], [1.042, 6.544, 6.196], [1.518, 5.007, 5.912], [0.704, 3.779, 6.632], [10.434, 9.164, 21.216], [6.609, 2.16, 20.527], [7.002, 6.489, 23.669], [10.502, 3.966, 23.479], [7.18, 3.882, 21.348], [8.752, 5.374, 23.961], [8.748, 9.253, 25.415], [10.064, 8.081, 19.533], [7.002, 3.965, 23.477], [8.742, 5.242, 21.842], [3.502, 6.488, 23.67], [1.804, 0.707, 17.894], [5.251, 5.375, 23.961], [1.75, 0.126, 23.947], [8.755, 6.814, 25.481], [7.068, 10.263, 19.748], [10.501, 1.246, 23.661], [5.281, 10.147, 21.774], [5.209, 1.268, 17.996], [8.689, 10.468, 21.79], [5.271, 4.796, 21.697], [5.249, 9.254, 25.418], [5.252, 6.813, 25.484], [1.773, 5.108, 21.875], [6.999, 9.217, 23.465], [5.25, 4.0, 25.43], [10.502, 6.492, 23.659], [5.25, 1.558, 25.475], [10.502, 9.22, 23.463], [7.002, 7.964, 25.051], [5.338, 6.084, 19.714], [4.354, 7.399, 20.843], [3.502, 9.215, 23.464], [8.702, 6.634, 20.038], [10.537, 4.155, 21.288], [3.801, 2.094, 20.514], [9.013, 2.796, 21.063], [1.75, 5.374, 23.96], [10.502, 7.962, 25.046], [1.752, 4.0, 25.432], [1.751, 1.558, 25.478], [1.252, 8.546, 17.102], [3.502, 7.963, 25.052], [3.501, 1.241, 23.659], [5.108, 2.54, 15.371], [5.24, 0.76, 19.986], [10.502, 2.708, 25.059], [7.001, 2.707, 25.057], [8.631, 2.063, 18.124], [1.919, 1.036, 19.97], [8.75, 4.0, 25.433], [1.446, 2.895, 20.572], [3.5, 3.964, 23.476], [10.452, 0.369, 19.919], [6.819, 7.505, 20.268], [5.25, 0.125, 23.945], [1.747, 6.813, 25.481], [7.001, 1.241, 23.663], [8.553, 1.214, 19.905], [3.333, 3.963, 21.214], [8.751, 1.558, 25.479], [3.348, 8.916, 21.407], [1.763, 0.026, 21.773], [3.635, 4.986, 19.608], [1.604, 8.003, 21.224], [1.75, 9.253, 25.417], [9.721, 2.198, 16.509], [8.751, 0.128, 23.946], [0.499, 3.582, 17.12], [8.847, 7.923, 21.682], [7.149, 9.074, 21.404], [3.501, 2.707, 25.055], [4.329, 5.035, 12.938], [9.37, 7.804, 12.702], [0.569, 4.846, 14.76], [1.711, 6.203, 12.464], [2.26, 5.73, 16.719], [4.241, 9.348, 14.582], [7.143, 5.048, 19.781], [1.337, 5.001, 11.356], [10.312, 5.351, 19.739], [7.167, 9.254, 17.051], [5.204, 0.022, 13.493], [9.892, 1.011, 13.072], [3.278, 8.406, 13.543], [5.257, 8.222, 15.457], [9.099, 3.114, 14.826], [3.008, 3.11, 17.217], [5.608, 4.157, 17.685], [0.096, 5.812, 10.216], [8.124, 6.856, 17.948], [0.985, 1.865, 15.14], [1.526, 6.819, 19.11], [1.266, 10.145, 16.504], [5.389, 7.09, 17.917], [4.772, 2.766, 17.11], [7.394, 6.798, 15.293], [6.851, 7.583, 16.946], [1.84, 4.243, 16.015], [0.929, 9.882, 14.552]]}, "run_times": ["melt and quench of 2 cells with the learned potential PET-MAD, 64 runs (172 atoms): 2,232 to 5,396 s each on 4 vCPUs (AMD EPYC, Intel Xeon).", "r²SCAN relaxation, 128 runs (172 atoms): 120 to 1,000 s each on 16 vCPUs (AMD EPYC, Intel Xeon).", "HSE06 single point, 4 runs (172 atoms): 479 to 562 s each on 16 vCPUs (AMD EPYC)."]}